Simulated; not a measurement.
{"formula": "Be2SnSiP4", "space_group": "I-4", "property": "band gap", "method": {"name": "HSE06, without phonons or spin–orbit coupling, but for the values that name the coupling", "program": "dft", "known_error": "In our tests on 150 semiconductors to which it gave 1 to 4 eV, HSE06 missed the measured gap by 0.3 eV on average, and was up to about 1 eV too narrow in ionic ones."}, "notes": ["The change that spin–orbit coupling makes to the gap is from HSE06 made self-consistent with it.", "Coordinates of k are in the reciprocal axes of the conventional cell."], "structure": {"cell": {"a": 5.262, "c": 10.54}, "sites": [["Be", "2a", 0, 0, 0], ["Be", "2c", 0, 0.5, 0.25], ["Sn", "2b", 0, 0, 0.5], ["Si", "2d", 0, 0.5, 0.75], ["P", "8g", 0.2187, 0.2283, 0.1327]], "relaxed_in": "r²SCAN", "starting_structure": "a calculated one from the Open Quantum Materials Database"}, "values": {"band_gap_eV": 1.63, "gap_type": "indirect", "valence_top_at": "Γ", "conduction_bottom_at": "zone-boundary point k = (0, 0, 1)", "least_direct_gap_eV": 1.91, "least_direct_gap_at": "Γ", "band_gap_with_spin_orbit_eV": 1.6, "least_direct_gap_with_spin_orbit_eV": 1.88}, "ground_state": {"method": "r²SCAN", "program": "dft", "energy_above_hull_meV_per_atom": 18, "band_gap_eV": 1.17, "band_gap_with_spin_orbit_eV": 1.15, "magnetic_order": "none"}, "run_times": {"this_property": ["HSE06 single point with band energies (8 atoms, 5×5×5 k-mesh, bands at 2 k-points): 54 s on 16 vCPUs (Intel Xeon).", "HSE06 single point (8 atoms, 32 k-points): 7 s on 16 vCPUs (AMD EPYC).", "HSE06+SOC single point (8 atoms, 32 k-points): 44 s on 16 vCPUs (Intel Xeon).", "Together these used 28 vCPU-minutes."]}}